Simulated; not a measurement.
{"material": "amorphous B₆₃H₁₈N₁₂C₇ at 1.759 g/cm³", "nominal_atomic_percent": {"B": 63.0, "C": 7.0, "H": 18.0, "N": 12.0}, "how_its_cells_were_made": "Learned potentials (NEPs) cooled 6 melts of about 115 atoms (starting temperature 2700 to 3200 K) at 5.9 to 23 K/ps, at the stated density. Of several coolings of each, the amorphous one of lowest energy was annealed by the learned potential PET-MAD. The amorphous ones were 5 from NEP89. VASP, in r²SCAN+rVV10 without spin, then relaxed each glass's atoms at 0 K. Springs hindered gas molecules from forming while it was hot. The density is an input. So fast a quench leaves far more dangling bonds than a real film has, and the composition may really crystallise or unmix.", "remarks": ["Some of these results are doubtful; see the notes after them."], "cell": "Number 3 of 4. One cell's values scatter about the glass's.", "atoms_in_the_cell": {"B": 73, "C": 8, "H": 21, "N": 14}, "structure": {"method": "A learned potential's quench, last relaxed in r²SCAN+rVV10 by our DFT code.", "cubic_cell_side_angstrom": 10.134, "positions_angstrom": {"B": [[6.85, 9.23, 0.25], [5.0, 1.71, 0.14], [4.43, 3.39, 0.69], [0.11, 3.32, 5.46], [5.95, 9.7, 7.55], [2.38, 9.88, 0.12], [1.19, 8.81, 9.7], [2.82, 3.85, 6.05], [2.76, 3.09, 4.43], [1.86, 1.2, 6.3], [3.04, 0.01, 3.97], [6.76, 4.9, 0.37], [9.42, 6.66, 5.45], [9.23, 6.29, 2.89], [5.44, 4.25, 9.44], [0.75, 7.71, 7.1], [4.08, 0.24, 8.08], [1.06, 2.82, 4.06], [5.7, 4.21, 1.37], [4.32, 7.2, 2.26], [4.33, 3.29, 5.25], [2.19, 1.48, 4.58], [7.72, 0.43, 9.81], [2.39, 0.15, 7.45], [3.22, 2.13, 5.85], [3.38, 8.88, 7.42], [5.87, 8.44, 9.19], [2.95, 4.11, 1.08], [3.37, 1.52, 3.02], [4.17, 4.41, 2.18], [0.54, 2.26, 6.78], [2.08, 8.48, 1.14], [8.95, 7.8, 8.96], [2.76, 1.16, 8.97], [4.14, 3.03, 9.24], [5.8, 2.37, 1.49], [1.54, 4.3, 4.99], [2.27, 2.69, 7.2], [5.6, 8.67, 5.17], [2.76, 7.92, 8.92], [1.67, 8.77, 7.9], [4.48, 10.04, 4.91], [7.23, 9.35, 8.69], [6.8, 1.92, 0.01], [7.12, 3.58, 9.44], [5.78, 0.94, 4.37], [4.25, 8.95, 9.09], [5.73, 2.41, 8.8], [7.57, 8.07, 6.64], [3.98, 0.34, 9.91], [0.01, 5.77, 8.14], [4.62, 0.2, 3.17], [10.06, 0.88, 8.94], [4.95, 1.66, 5.83], [5.19, 9.17, 2.08], [6.99, 6.92, 1.91], [5.68, 2.7, 4.45], [8.81, 6.06, 0.4], [7.4, 7.3, 4.26], [3.18, 5.9, 2.2], [1.39, 0.16, 8.88], [7.24, 3.29, 1.09], [0.91, 5.31, 1.44], [5.16, 1.86, 2.97], [1.11, 5.55, 4.02], [1.61, 3.93, 9.21], [0.52, 1.56, 5.16], [4.18, 3.24, 3.47], [5.45, 1.26, 7.42], [7.07, 0.97, 8.11], [3.74, 8.75, 5.72], [1.15, 3.93, 6.78], [5.21, 9.44, 0.44]], "C": [[8.27, 1.62, 7.34], [4.3, 4.78, 6.16], [5.7, 7.75, 2.64], [9.56, 1.72, 7.77], [9.7, 8.96, 9.76], [2.64, 2.77, 8.73], [3.51, 7.06, 9.89], [3.22, 7.3, 1.13]], "H": [[2.3, 9.3, 3.6], [5.09, 5.19, 8.79], [4.48, 5.56, 5.42], [2.68, 1.66, 2.06], [3.77, 6.56, 3.27], [4.34, 6.42, 9.63], [7.97, 3.73, 8.62], [7.57, 8.64, 1.0], [5.19, 4.52, 6.72], [9.82, 0.76, 4.87], [3.34, 7.79, 5.1], [6.69, 3.34, 4.45], [6.03, 7.28, 8.97], [6.91, 0.55, 4.42], [1.45, 6.87, 2.55], [3.68, 5.24, 6.96], [1.24, 8.55, 2.0], [8.21, 3.26, 1.78], [9.14, 3.74, 5.3], [0.68, 2.92, 2.93], [8.03, 2.05, 6.36]], "N": [[6.08, 7.81, 4.11], [7.39, 6.23, 0.67], [10.0, 6.25, 4.16], [8.14, 7.29, 5.52], [8.14, 8.37, 7.95], [1.68, 4.45, 0.52], [7.93, 6.83, 3.01], [1.72, 5.88, 2.64], [0.88, 4.63, 8.13], [9.21, 0.1, 9.82], [9.72, 5.82, 1.54], [0.09, 6.62, 6.74], [6.33, 8.78, 6.41], [9.35, 6.37, 9.15]]}}, "density": {"method": "It's an input.", "g_per_cm3": 1.76}, "pressure": {"method": "The static pressure at that density, in r²SCAN+rVV10 by our DFT code.", "known_error": "It was within 1.5 GPa of VASP's in 19 films. It depends on the quench, and isn't a prediction of a deposited film's stress.", "gpa": -1.5}, "thermal_conductivity": {"method": "Calculated by the harmonic theory of Allen and Feldman, in r²SCAN+rVV10 without spin, by our plane-wave PAW DFT code. That relaxed the cell's atoms again at its volume, to 0.003 eV/Å, and found its force constants by perturbation theory, at 500 eV and the k-point (¼, ¼, ¼). They were interpolated to 4×4×4 wavevectors, with the long-ranged forces of the Born charges. A mode's diffusivity sums its couplings to the others by the heat flux, and we gave that sum's delta function a Gaussian's standard deviation of 2.1 meV, which is four spacings of the lower half of the modes. The modes have Bose–Einstein statistics, and the structure is frozen at every temperature. Anharmonicity, the long free paths of sound waves, any electrons' heat and a film's interfaces are left out.", "known_error": "It failed its check, and can read far too low. For 17 films of silicon nitride, silicon and carbon at room temperature, it gave a median 0.7 of the measured value, and 0.4 to 1.0 for eight in ten. It told them apart no better than one constant does. Hydrogenated silicon came out at a third of the measured value, and a bulk diamond-like carbon at under a tenth. Three carbon films read 0.8 to 1.5 at room temperature, and 0.4 to 0.9 at 100 K.", "cautions": ["Some of these results are doubtful; see the notes after them."], "at_300_k_w_per_m_k": 1.0, "along_x_y_and_z_at_300_k_w_per_m_k": [1.06, 0.814, 1.13], "by_temperature_w_per_m_k": {"100 K": 0.332, "150 K": 0.538, "200 K": 0.723, "250 K": 0.878, "300 K": 1.0, "400 K": 1.18, "500 K": 1.29, "600 K": 1.36}, "notes_on_the_results": {"cautions": ["In this cell, halving or doubling the Gaussian changes the value at 100 K by 20%."]}}, "dielectric_response": {"method": "Perturbation theory in r²SCAN+rVV10 by our DFT code, on a shifted 2×2×2 mesh, with the ions' part from the harmonic modes at Γ. One soft mode can dominate that part in a cell.", "known_error": "These weren't checked against measurements, and defect levels in a quenched cell's gap can inflate them. In 16 cells the electronic constant was a median 7% above that of a method in VASP, and the static one 11%.", "electronic_dielectric_constant": 6.79, "static_dielectric_constant": 9.31, "mean_born_charges_e": {"B": 0.55, "C": -0.67, "H": -0.16, "N": -2.27}}, "notes_on_the_results": {"remarks": ["1 of the 6 melts ended with crystallites or stacked layers, and is left out.", "One melt gave no relaxation. The relaxation stalled.", "The cells together hold free molecules, which a real film might lose: 1 CH4."]}, "run_times": ["r²SCAN+rVV10 relaxation, perturbation theory with a field and Allen–Feldman sums in our DFT code (116 atoms): 564 s on 16 vCPUs (AMD EPYC)."]}